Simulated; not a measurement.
{"formula": "HfAuZn2", "space_group": "Cmcm", "property": "optical response and colour of a metal", "method": {"name": "r²SCAN", "program": "dft", "known_error": "In our tests on 21 metals, its reflectance near 633 nm missed the measured one by 4 percentage points in the median, but by 19 to 28 in copper, TiN and AuAl₂, and in an earlier test by 38 in VN."}, "notes": ["The spectrum is that of independent particles, without local fields or spin–orbit coupling. The free electrons' damping isn't calculated, but taken as 0.1 eV. The transitions between bands are smeared by 0.1 eV, and their lifetimes, which would smooth peaks and dips, are left out.", "A reflectance is a flat surface's at normal incidence, and the colour is that of its mirror reflection in daylight. They and ε are means over polarisations. The film is free-standing and has that mean ε, and the sunlight is AM1.5G. The sphere is far smaller than the wavelength, and a value for a range is a mean over photon energy.", "r²SCAN puts the filled d bands of Au too high, so any transitions from them begin too low, in a true metal by some tenths of an eV.", "The lowest plasmon is taken as the first energy at which ε₁ rises through zero with an ε₂ under 2, or under 5 if that zero is sharp. The strongest peak of energy loss can lie far higher. Over 8 eV ε₁ often grazes zero, so the plasmon can be many eV wide, and another zero could have counted. Its energy hasn't been tested against measurement."], "values": {"unscreened_plasma_energy_of_free_electrons_eV": 4.15, "least_unscreened_plasma_energy_over_polarisations_eV": 3.28, "polarisation_of_plasmon_and_onset": "along a", "lowest_plasmon_eV": 13.85, "interband_onset_eV": null, "reflectance_percent": {"450 nm": 53, "550 nm": 55, "633 nm": 54, "650 nm": 54}, "permittivity_at_633_nm": {"ε1": 0.92, "ε2": 20}, "interband_ε2": {"0.5 eV": 39, "0.75 eV": 35, "1 eV": 32, "1.25 eV": 33, "1.5 eV": 29, "2 eV": 20, "3 eV": 14, "5 eV": 10}, "colour_CIELAB": {"L*": 79, "a*": -2, "b*": 1, "C*": 2}, "sunlight_absorbed_by_an_opaque_piece_percent": 42, "daylight_through_a_10_nm_film_percent": 22, "width_of_hyperbolic_range_eV": 0.0, "absorption_of_a_small_sphere_in_water_um2_per_um3": {"400 to 700 nm": 15, "700 to 1350 nm": 4.7}, "mean_interband_ε2_from_800_to_2500_nm": 33}, "structure": {"cell": {"a": 4.255, "b": 9.806, "c": 6.395}, "sites": [["Hf", "4c", 0, 0.0825, 0.25], ["Au", "4c", 0, 0.7927, 0.25], ["Zn", "8f", 0, 0.3805, 0.0528]], "relaxed_in": "r²SCAN", "starting_structure": "a calculated one from the Alexandria database"}, "ground_state": {"method": "r²SCAN", "program": "dft", "energy_above_hull_meV_per_atom": 21, "magnetic_order": "none"}, "notes_on_the_results": {"notes": ["The free electrons' plasma energy is 4.15 eV (5.0 along a, 4.1 along b and 3.3 along c). The plasmon is given for light polarised along a, where the crystal conducts best. That polarisation's ε₁ first rises through zero at 2.68 eV, but with an ε₂ of 11 that is too damped to count as a plasmon. The lowest zero that is sharp, or has little loss, is the plasmon at 13.85 eV.", "Up to 8 eV, the mean ε₂ of the transitions between bands has a local peak of 11 at 5.4 eV. For light polarised along a, the ε₂ of the transitions between bands is already over 1 at 0.3 eV, the lowest energy that is looked at, so no onset is given. A clear window, in which it stays under 1 just above the plasmon, is looked for only where the plasmon lies under 5 eV.", "At 633 nm, by axis, ε is −3.4 + 15i along a, 2.5 + 26i along b and 3.7 + 19i along c. Depending on the polarisation, it reflects 54% along a, 56% along b and 50% along c, a contrast of 6 points.", "Between 0.5 and 5 eV, a small sphere of it in water absorbs with its most prominent peak at 4.02 eV, where its cross-section for each volume is 49 μm² per μm³ and ε is −0.43 + 4.9i for the polarisation that absorbs most. The sphere's plasmon needs ε₁ near −3.5 and a small ε₂.", "From 0.49 eV to 3.15 eV, ε₁ is negative for one polarisation and positive for another, and that is the widest of several such stretches. But to count as hyperbolic it has to be larger in size than ε₂ in both, and no such range is 0.05 eV wide. Within that stretch it comes nearest at 0.67 eV, where ε is −35 + 41i along a, −8.1 + 42i along b and 16 + 39i along c."]}, "run_times": {"this_property": ["r²SCAN single point with independent-particle optics (8 atoms, 480 k-points, 240-point k-mesh for the optics, 121 bands, k·p interpolation between the k-points): 91 s on 4 vCPUs (AMD EPYC)."]}}